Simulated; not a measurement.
{"property": "capture of carriers at a defect's level", "host": "orthorhombic Si₂N₂O", "formula": "Si2N2O", "space_group": "Cmc2_1", "defect": "B on a site of Si", "symbol": "B_Si", "level": "(+1/0)", "series": ["Capture at the levels of B_Si in orthorhombic Si₂N₂O", "Capture at the (+1/0) level of B_Si in orthorhombic Si₂N₂O, alone and with a neighbouring defect", "Capture at the (+1/0) level of defects on a site of Si in orthorhombic Si₂N₂O", "Capture at the (+1/0) level of B on a cation's site, in several hosts"], "method": "Every value is calculated by DFT, and not measured, in our plane-wave PAW DFT code. Each is under its method's name: the screened hybrid HSE06; DD-r²SCAN, which is r²SCAN with a share of 1/ε∞ = 0.311 of unscreened exact exchange; the middle-range hybrid HISS; or plain r²SCAN, whose gap is too narrow. The cell has 160 sites, on r²SCAN's lattice, with one mean-value k-point and smooth cutoffs centred on 510 eV (HSE06 and HISS) and 540 eV (DD-r²SCAN and r²SCAN). Each charge's start came from a search of many sites, shapes and spins in r²SCAN and HSE06, on an earlier build. HSE06 relaxed those starts. To find two states that a downhill path joins, one charge's structure is then given the other charge and relaxed. Each method relaxed both states at those spins, and followed each along the line through the minima, with closed shells kept unpolarised. Lower electronic states were searched for at both minima's structures, and not at the other points. The points take a looser SCF tolerance than the default, which moved a test's energy by under 0.2 meV. Where the carrier leaves its orbital on the defect, the difference of the two curves is extended as a straight line. Levels have Kumagai and Oba's correction (Phys. Rev. B 89, 195205), and count from that method's own band edges. The ions beyond the cell are added, as a second vibration that a point charge displaces, to the relaxation energies, Huang–Rhys factors, light, barriers and cross-sections. Cross-sections follow Alkauskas, Yan and Van de Walle (Phys. Rev. B 90, 075202), on each method's anharmonic curves. All take HSE06's electron–phonon coupling with the bands within 26 meV of the edge, uncorrected for the cell's charge, and a point charge's Sommerfeld factor at HSE06's harmonic mean mass. That analysis is by our own code. There is no spin–orbit coupling, dispersion term, vibrational entropy or narrowing of the gap by vibrations.", "lab_check": {"result": "This kind missed most of the marks that were set before it was compared with measurements. Only its levels passed. The figures are HSE06's, mostly for Si, Ge and GaN, and no gate oxide or silicon nitride was checked.", "levels": "Passed in HSE06 and DD-r²SCAN, and missed in the other two. 55 of 57 were found, and missed by 0.13 eV on average (10% of the gap), and by up to 0.67. DD-r²SCAN's missed by 0.13, HISS's by 0.18 and r²SCAN's by 0.28. Differences within a host missed by 0.14 eV, which is 90% of their mean size, though those over 0.2 eV had the right sign in 93% of pairs. The only three in oxides (Ga₂O₃ and ZnO) were all about 0.4 eV too shallow (34 to 71% of their depth). HSE06's gaps of GaN and AlN are 8% too narrow, and the other hybrids' 5 to 16% too wide. Oxides' gaps may be further off.", "relaxation_energies": "Missed. 20 were too large by 0.17 eV on average (53% of the measured mean), as an offset and not a factor, and the other hybrids' were larger still. In GaN about 0.07 eV of that comes from how the measured ones are defined. Changes within a host were good to 28%, and those over 0.1 eV had the right sign in 96% of pairs. Ten phonon energies were 37% too low, largely as they leave out the ions beyond the cell.", "light": "Missed. All 16 energies were too low, by 0.45 eV on average (17%; DD-r²SCAN's missed by 12% and HISS's by 11%) and by up to 1.3 in ZnO, though changes over 0.2 eV within a host all had the right sign. Ten widths in GaN were within 11% on average, but their order was unreliable.", "cross_sections": "Missed badly. 30 of 44 got a value. The 16 that release under three times their relaxation energy were off by a median factor of 10, and by up to 10⁵. The other 14 were off by a median factor of about 6,000, and by up to 10¹⁰ or more, nearly all too low, as were all 7 at attractive centres.", "barriers": "Missed. The cross-sections' own had a value for only 11, which missed by 0.02 eV on average, or as much as their size. Of the 16 classical barriers on the curves, 8 were under 0.1 eV, and the rest were 0.12 to 2.3 eV. So a high barrier or a small cross-section here doesn't show that the real capture is slow."}, "known_error": "A random sample, of 69 levels of 25 defects, was repeated in HSE06 in a cell about twice as large, at one k-point. In gaps over 2 eV the levels moved by 0.3% of the gap on average, the relaxation energies by 1.5% of their mean and the barriers by 5% of theirs. In narrower gaps those were 1.3%, 7% and 27%, the last mostly in a few cases. Cross-sections typically moved under twofold, but at worst by over 10⁵ (in Ge). By the later, fuller set of those repeats, about one in nine distances between the minima, and one in seven Huang–Rhys factors, moved by 10% or more. Searching 26 crossings in all coordinates changed their barriers by about 20% of their mean, and lowered 5 by over 0.1 eV. In a small cell, VASP's HSE06 repeated 172 sums of the two relaxation energies to 0.3% of their mean in the wider gaps, and to 0.5% in the narrower. In one more it ended in another electronic state, and was 55% higher. A barrier that rests on an extended curve is rough. Searching 61 defects again, with three times the random moves, found a lower state at 7 of their 183 stable charges (4%).", "definitions": "Q is the mass-weighted distance along the straight line from the higher charge's minimum (x = 0) to the lower's (x = 1). A charge's relaxation energy is its energy at the other's structure above its own minimum. Its phonon energy is from the cell's curvature along Q about that minimum, and its Huang–Rhys factor counts the phonons in its relaxation. A barrier on the curves is the least classical energy at which the two states meet, with the carrier at its band's edge. Tunnelling or a crossing off the line can make a real activation energy far lower, and a repulsive centre's field adds to it. Marcus's is (released − λ)²/4λ, for the mean relaxation energy λ, where the two are within twofold. A capture is inverted if it releases more than the final charge's relaxation energy. Light's energies are vertical ones, between the level and that band's edge. They're given where they lie in the gap and both charges keep the carrier on the defect, and don't show that it glows. A width is at half height, for a Gaussian. It takes one vibration along the line for all those in the cell, and so is narrower than they would give wherever soft and stiff ones both take part. A cross-section is for direct capture by many phonons alone, into one final structure, and is the coefficient over √(3kT/m), with the density-of-states mass. It leaves out capture through excited or hydrogen-like states, other vibrations, Auger capture and light, so a real one can be far larger. The carrier is taken to be in its band, though many oxides trap holes by themselves. A host's atom between the sites, with an empty site beside it, has sometimes just swung aside by about 1 Å, with its bonds whole. A small v is a vacancy.", "notes_with_values_in_HSE06_unless_they_name_another_method": ["Some of these results are doubtful; see the notes after them."], "band_gap_eV": {"HSE06": 6.6, "DD-r²SCAN": 8.05, "HISS": 7.43, "r²SCAN": 5.63}, "level_above_valence_band_eV": {"HSE06": 0.26, "DD-r²SCAN": 1.14, "HISS": 0.71, "r²SCAN": -0.18}, "distance_between_the_minima_u½Å": {"HSE06": 1.15, "DD-r²SCAN": 1.17, "HISS": 1.17, "r²SCAN": 1.0}, "longest_move_of_an_atom_Å": {"HSE06": 0.11, "DD-r²SCAN": 0.12, "HISS": 0.12, "r²SCAN": 0.1}, "part_of_each_relaxation_energy_from_ions_beyond_the_cell_eV": 0.24, "states": [{"charge": 1, "net_spin_μB": 2, "structure_in_HSE06": "One B lies on a 4-fold site of Si, with 1 O at 1.42 Å and 3 N at 1.53 to 1.65 Å.", "relaxation_is_a_rough_one_from_an_extended_curve_in": "HSE06 and r²SCAN", "relaxation_energy_eV": {"HSE06": 0.81, "DD-r²SCAN": 1.09, "HISS": 1.1, "r²SCAN": 0.4}, "phonon_energy_meV": {"HSE06": 64, "DD-r²SCAN": 71, "HISS": 72, "r²SCAN": 45}, "Huang_Rhys_factor": {"HSE06": 11.0, "DD-r²SCAN": 14.0, "HISS": 14.0, "r²SCAN": 5.4}}, {"charge": 0, "net_spin_μB": 1, "structure_in_HSE06": "One B lies on a 4-fold site of Si, with 1 O at 1.45 Å and 3 N at 1.56 to 1.70 Å.", "relaxation_energy_eV": {"HSE06": 0.91, "DD-r²SCAN": 1.19, "HISS": 1.21, "r²SCAN": 0.54}, "phonon_energy_meV": {"HSE06": 74, "DD-r²SCAN": 80, "HISS": 81, "r²SCAN": 59}, "Huang_Rhys_factor": {"HSE06": 11.0, "DD-r²SCAN": 14.0, "HISS": 14.0, "r²SCAN": 6.9}}], "electron_capture": {"reaction": "B_Si(+1) + e⁻ → B_Si(0)", "centre": "attractive", "energy_released_eV": {"HSE06": 6.34, "DD-r²SCAN": 6.9, "HISS": 6.72, "r²SCAN": 5.81}, "barrier_rests_on_an_extended_curve_in": "HSE06, DD-r²SCAN, HISS and r²SCAN", "barrier_on_the_curves_eV": {"HSE06": "over 2.5", "DD-r²SCAN": "over 2.5", "HISS": "over 2.5", "r²SCAN": "over 2.5"}, "Marcus's_barrier_eV": {"HSE06": "over 2.5", "DD-r²SCAN": "over 2.5", "HISS": "over 2.5", "r²SCAN": "over 2.5"}, "emitted_light_eV": {"HSE06": 5.43, "DD-r²SCAN": 5.72, "HISS": 5.51, "r²SCAN": 5.27}, "its_width_at_0_K_eV": {"DD-r²SCAN": 0.74, "HISS": 0.75, "r²SCAN": 0.49}, "absorbed_light_that_frees_the_carrier_eV": {"DD-r²SCAN": 7.99}, "doubts_on_the_cross_section": "In HSE06 the capture releases over three times its relaxation energy, where one vibration gives far too little, and other routes usually take over. The coupling along the line is very weak, as it is where symmetry forbids it, so other vibrations, or a band just past the edge, may carry the capture. The coupling was taken at a minimum beyond the stretch over which the curves follow one orbital, so it may be another orbital's. An attractive centre often captures much faster through its hydrogen-like states.", "direct_multiphonon_cross_section_at_300_K_cm²": {"HSE06": "under 1e-24", "DD-r²SCAN": "under 1e-24", "HISS": "under 1e-24", "r²SCAN": "under 1e-24"}, "in_HSE06": {"coupling_eV_per_u½Å": 0.0031, "coupling_taken_at": "B_Si(+1)", "Sommerfeld_factor_at_300_K": 18.0}}, "hole_capture": {"reaction": "B_Si(0) + h⁺ → B_Si(+1)", "centre": "neutral", "energy_released_eV": {"HSE06": 0.26, "DD-r²SCAN": 1.14, "HISS": 0.71, "r²SCAN": -0.18}, "barrier_rests_on_an_extended_curve_in": "DD-r²SCAN", "barrier_on_the_curves_eV": {"DD-r²SCAN": 0.0, "HISS": 0.04}, "Marcus's_barrier_eV": {"HSE06": 0.1, "DD-r²SCAN": 0.0, "HISS": 0.04, "r²SCAN": 0.23}, "emitted_light_eV": {"DD-r²SCAN": 0.06}, "absorbed_light_that_frees_the_carrier_eV": {"HSE06": 1.17, "DD-r²SCAN": 2.33, "HISS": 1.92, "r²SCAN": 0.36}, "doubts_on_the_cross_section": "The coupling was taken at a minimum beyond the stretch over which the curves follow one orbital, so it may be another orbital's.", "direct_multiphonon_cross_section_at_300_K_cm²": {"HSE06": 2.8e-16, "DD-r²SCAN": 7.1e-15, "HISS": 2.4e-15, "r²SCAN": 6.2e-19}, "its_range_among_the_hybrids_in_decades": 1.4, "in_HSE06": {"coupling_eV_per_u½Å": 0.041, "coupling_taken_at": "B_Si(+1)", "Sommerfeld_factor_at_300_K": 1.0, "coefficient_at_300_K_cm³_per_s": 2.2e-09, "cross_section_cm²": {"150 K": 3.1e-16, "450 K": 3.4e-16}, "its_activation_energy_near_300_K_eV": 0.01}}, "agreement_between_methods": {"the_level_lies": {"in the gap's lower half": "HSE06, DD-r²SCAN and HISS", "outside the gap": "r²SCAN"}, "the_lower_barrier_on_the_curves_is": {"the hole's": "HSE06, DD-r²SCAN, HISS and r²SCAN"}, "the_electron's_capture_is": {"inverted": "HSE06, DD-r²SCAN, HISS and r²SCAN"}, "the_hole's_capture_is": {"not inverted": "HSE06, HISS and r²SCAN", "inverted": "DD-r²SCAN"}, "range_of_λ_among_the_hybrids_as_percent_of_its_mean": 29}, "atoms_in_HSE06": {"orbital_that_takes_the_carrier": "By Löwdin's projections at x = 0.5 and one k-point, which can make like atoms differ, it has 60% on N2 (mostly p) and 6% on N5 (mostly p), and 2% on the half of the atoms that is furthest from the defect.", "bonds_and_near_distances_that_change_most_Å_from_+1_to_0": ["Si2–N2 1.818 → 1.718", "Si1–N2 1.824 → 1.724", "N2–B1 1.634 → 1.558", "N3–B1 1.649 → 1.704", "Si2–N6 1.703 → 1.733", "N1–B1 1.529 → 1.560"], "columns": "atom | place at x = 0, in Å from the defect's middle | move to x = 1, in Å | moments at x = 0 and 1, in μB | Bader charges likewise", "nearest_atoms": ["B1 | 0.00 0.00 0.00 | 0.01 -0.01 -0.08 | 0.04 0.01 | 2.33 2.33", "O1 | 1.38 0.34 0.09 | 0.01 0.00 0.10 | 0.08 0.04 | -1.62 -1.64", "N1 | -0.43 -1.30 0.68 | 0.01 -0.01 -0.01 | 0.08 0.04 | -2.28 -2.31", "N2 | -0.43 -0.08 -1.57 | 0.05 0.02 -0.01 | 0.70 0.02 | -1.69 -2.33", "N3 | -0.81 1.25 0.69 | -0.01 0.01 -0.02 | 0.67 0.69 | -1.71 -1.69", "Si1 | 0.01 -1.61 -2.46 | -0.03 0.08 0.05 | 0.03 0.00 | 3.23 3.23", "Si2 | -1.34 1.22 -2.47 | 0.06 -0.07 0.05 | 0.04 0.00 | 3.22 3.23", "N4 | -0.91 2.69 -1.72 | -0.03 0.01 0.00 | 0.02 0.00 | -2.37 -2.39", "N5 | -0.95 -2.78 -1.70 | 0.00 -0.01 0.00 | 0.04 0.00 | -2.36 -2.39", "N6 | -0.91 1.33 -4.11 | -0.01 0.00 0.01 | 0.01 0.00 | -2.38 -2.39"]}, "curves_in_HSE06": {"columns": "x | Q in u½Å | the cell's energy in eV above its own minimum, of B_Si(+1) | of B_Si(0). Brackets mark a point that the curve leaves out, as one charge's electrons are changing their state there or before it, and a dash one that wasn't obtained.", "points": ["-2.07 | -2.38 | 2.578 | –", "-1.49 | -1.72 | 1.387 | –", "-0.96 | -1.11 | 0.593 | (1.637)", "-0.47 | -0.54 | 0.141 | (1.056)", "0.00 | 0.00 | 0.000 | (0.665)", "0.25 | 0.29 | 0.040 | 0.424", "0.50 | 0.57 | 0.158 | 0.201", "0.75 | 0.86 | 0.332 | 0.052", "1.00 | 1.15 | (0.465) | 0.000", "1.41 | 1.62 | (0.637) | 0.153", "1.81 | 2.08 | (1.086) | 0.613", "2.21 | 2.54 | (1.869) | 1.412", "2.62 | 3.01 | (3.049) | 2.613"]}, "host_crystal": {"primitive_cell_Å": ["0.0000 0.0000 4.8559", "4.4423 2.7505 0.0000", "-4.4423 2.7505 0.0000"], "supercell_matrix": [[-2, 2, 1], [-2, -2, -1], [0, -2, 1]], "nearest_image_Å": 13.5, "means_over_directions_in_r²SCAN": {"optical_permittivity": 3.21, "static_permittivity": 5.98, "mean_longitudinal_optical_phonon_meV": 130}, "masses_of_one_band_and_valley_in_HSE06": {"electron": {"density_of_states": 0.46, "harmonic_mean": 0.46}, "hole": {"density_of_states": 2.3, "harmonic_mean": 2.3}}}, "notes_on_the_results": {"notes_with_values_in_HSE06_unless_they_name_another_method": ["In HSE06 the carrier changes its orbital on the defect between the minima. The curves keep to one orbital, so barriers beyond that change are less sure.", "In r²SCAN the level lies outside the gap, so one of the two charges would give up its carrier to a band."]}, "run_times": ["HSE06 relaxation and search for lower electronic states in our DFT code, 3 runs (160 atoms): 19 to 31 s each on one H100.", "HSE06 in our DFT code: both charges' relaxations, the points of both curves, and the searches for lower electronic states (160 atoms): 184 s on one H100.", "HSE06 relaxation of the perfect supercell, and band edges in the primitive cell, in our DFT code (160 atoms): 15 s on one H200.", "HSE06 electron–phonon couplings with the band edges in our DFT code (160 atoms): 83 s on one H100.", "DD-r²SCAN in our DFT code: both charges' relaxations, the points of both curves, and the searches for lower electronic states (160 atoms): 233 s on one H100.", "DD-r²SCAN relaxation of the perfect supercell, and band edges in the primitive cell, in our DFT code (160 atoms): 26 s on one H200.", "HISS in our DFT code: both charges' relaxations, the points of both curves, and the searches for lower electronic states (160 atoms): 205 s on one H100.", "HISS relaxation of the perfect supercell, and band edges in the primitive cell, in our DFT code (160 atoms): 36 s on one H200.", "r²SCAN in our DFT code: both charges' relaxations, the points of both curves, and the searches for lower electronic states (160 atoms): 950 s on 32 vCPUs (AMD EPYC 9755).", "r²SCAN relaxation of the perfect supercell, and band edges in the primitive cell, in our DFT code (160 atoms): 18 s on 32 vCPUs (AMD EPYC)."]}